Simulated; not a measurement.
{"formula": "CoO2", "space_group": "P-3m1", "property": "lattice thermal conductivity", "of": {"temperature_K": 300}, "method": {"name": "the phonons' Boltzmann equation with three-phonon, four-phonon and isotope scattering but none by spins, and wave-like tunnelling between branches, on forces from r²SCAN+U+rVV10", "program": "The DFT code, phono3py 4.13 and FourPhonon 1.3, with our own scripts for the force constants", "known_error": "In our test of r²SCAN+rVV10 near 300 K on 14 crystals of layers or chains, and none of molecules, it was typically a factor of 1.4 from the measured value, and mostly too high. None of those was a metal or a magnet, or held hydrogen."}, "notes": ["The conductivity is a mean over directions, for the perfect lattice as it is at 0 K, whether or not that survives to this temperature.", "The force constants were fitted to the forces in 92 randomly displaced supercells, with Born charges found by perturbation theory with PBEsol+U, on the crystal as relaxed in that, with a U of 3.32 eV on Co.", "Across weak bonds the value is the least sure: in three layered crystals, other random supercells moved it by 11 to 24%, and the ratio of the best direction to the worst by up to 37%.", "The strongest bonds set the cubic forces' share, which says little of a loosely held atom.", "The carriers' medians are weighted by the heat that each mode carries, and that of the free path needn't be the product of the other two. These medians follow whichever modes still carry the heat, so more scattering can raise them.", "The carriers' speed along a direction is only its part that way, and the figures that name no direction are of the mean.", "Branches are counted from the lowest at each wavevector.", "The phonons' mesh has 5,733 wavevectors, and a listed mode's share of the heat is that of all its equivalent wavevectors together. The modes nearest Γ also stand for the longer waves that the mesh misses, so their shares, and those of the lowest frequencies, depend on the mesh.", "The grains' walls are taken to scatter every phonon. The values by axis within one grain include tunnelling.", "The heat capacity and the diffusivity too are the vibrations' alone.", "Wavevectors q are in the reciprocal axes of the conventional cell.", "The remaining notes are on the crystal's structure and ground state.", "A real form can lie above another if it is made at high pressure or temperature. DFT can also misrank two forms, as r²SCAN puts rutile above anatase, and hcp Co above bcc.", "In our tests on oxides, the gap in r²SCAN with a U missed measured ones by 0.5 eV on average, and was about as often too wide as too narrow.", "r²SCAN+U+rVV10 can choose the wrong magnetic order, or give one to a crystal that really has none."], "caution": "Some of these results are doubtful; see the notes after them.", "structure": {"cell": {"a": 2.803, "c": 4.345}, "sites": [["Co", "1a", 0, 0, 0], ["O", "2d", "1/3", "2/3", 0.2145]], "relaxed_in": "r²SCAN+U+rVV10 (U = 2.3 eV on Co)", "starting_structure": "a calculated one from the Materials Project"}, "values": {"conductivity_W_per_m_K": 160, "conductivity_by_axis_W_per_m_K": {"a": 230, "b": 230, "c": 5.7}, "isotopically_pure_conductivity_W_per_m_K": 160, "conductivity_in_100_nm_grains_W_per_m_K": 69, "conductivity_by_axis_within_one_100_nm_grain_W_per_m_K": {"a": 100, "b": 100, "c": 2.5}, "frequency_below_which_heat_is_carried_in_100_nm_grains_cm-1": {"50%": 191, "90%": 390}, "percent_of_heat_by_the_lowest_three_branches_in_100_nm_grains": 91, "lattice_thermal_diffusivity_mm2_per_s": 56, "isochoric_heat_capacity_MJ_per_m3_K": 2.83, "heat_carriers": {"median_free_path_nm": 100, "median_speed_km_per_s": 5.1, "median_lifetime_ps": 18, "percent_of_heat_capacity_that_carries_half_the_heat": 6.3}, "heat_carriers_along_the_best_direction": {"median_speed_km_per_s": 4.3, "median_lifetime_ps": 18, "percent_of_heat_capacity_that_carries_half_the_heat": 3.9}, "heat_carriers_along_the_worst_direction": {"median_speed_km_per_s": 1.4, "median_lifetime_ps": 39, "percent_of_heat_capacity_that_carries_half_the_heat": 0.34}, "frequency_below_which_heat_is_carried_cm-1": {"50%": 147, "90%": 320}, "percent_of_heat_by_frequency_cm-1": {"0 to 50": 6, "50 to 100": 27, "100 to 150": 19, "150 to 200": 18, "200 to 250": 11, "250 to 300": 7, "300 to 350": 5, "350 to 400": 2, "400 to 450": 0, "over 450": 5}, "percent_of_heat_by_branch": {"1": 22, "2": 34, "3": 39, "4": 2, "5": 2, "6": 1, "7 to 9": 1}, "modes_that_carry_the_most_heat": [{"branch": 3, "at": "q = (1/21, 0, 0)", "equivalent_wavevectors": 6, "frequency_cm-1": 56, "speed_km_per_s": 8.5, "lifetime_ps": 190, "percent_of_heat": 3.1}, {"branch": 3, "at": "q = (1/21, 0, 1/13)", "equivalent_wavevectors": 6, "frequency_cm-1": 57, "speed_km_per_s": 8.4, "lifetime_ps": 200, "percent_of_heat": 2.6}, {"branch": 3, "at": "q = (0, 1/21, 1/13)", "equivalent_wavevectors": 6, "frequency_cm-1": 57, "speed_km_per_s": 8.4, "lifetime_ps": 130, "percent_of_heat": 1.7}, {"branch": 3, "at": "q = (1/21, 0, 2/13)", "equivalent_wavevectors": 6, "frequency_cm-1": 58, "speed_km_per_s": 8.1, "lifetime_ps": 140, "percent_of_heat": 1.4}, {"branch": 3, "at": "q = (1/21, 1/21, 1/13)", "equivalent_wavevectors": 12, "frequency_cm-1": 97, "speed_km_per_s": 8.3, "lifetime_ps": 54, "percent_of_heat": 1.1}, {"branch": 2, "at": "q = (1/21, 0, 0)", "equivalent_wavevectors": 6, "frequency_cm-1": 33, "speed_km_per_s": 5.0, "lifetime_ps": 200, "percent_of_heat": 1.1}, {"branch": 2, "at": "q = (0, 1/21, 1/13)", "equivalent_wavevectors": 6, "frequency_cm-1": 34, "speed_km_per_s": 4.8, "lifetime_ps": 250, "percent_of_heat": 1.1}, {"branch": 3, "at": "q = (1/21, 1/21, 2/13)", "equivalent_wavevectors": 12, "frequency_cm-1": 97, "speed_km_per_s": 8.1, "lifetime_ps": 47, "percent_of_heat": 0.9}], "heat_capacity_weighted_anharmonic_linewidth_percent_of_frequency": 0.3, "cubic_forces_at_classical_thermal_displacements_percent_of_harmonic": 12, "four_phonon_percent_of_heat_carrying_phonons_scattering": 5, "tunnelling_percent_of_conductivity": 0}, "ground_state": {"method": "r²SCAN+U+rVV10", "program": "dft", "energy_above_hull_meV_per_atom": 201, "magnetic_order": "antiferromagnetic", "kind_of_order_is_decided_in_this_method": false}, "notes_on_the_results": {"notes": ["The forces are those of the antiferromagnetic state that was calculated, at 0 K. Its spins or orbitals then have less symmetry than the crystal, so the fit averages the force constants over their domains, and misses the harmonic forces by 4.5%. Heat that the spins carry is left out, and so is their scattering of phonons. That scattering would lower the lattice's part, above all where the spins are disordered. In our test at 300 K, MnF₂, MnO and MnTe, and NiO and Fe₂O₃ with a U, came out at 0.7 to 1.4 times their measured conductivities, but Cr₂O₃ at 3.4 times.", "The conductivity would be 11% higher without four-phonon scattering, and 24% lower in the relaxation-time approximation.", "Our own correction for the longest sound waves, which phono3py's mesh samples poorly, gives 5% of the conductivity.", "By the fitted force constants, the lowest optical mode at Γ is 528 cm⁻¹, moving the atoms mostly perpendicular to c, with 100% of its kinetic energy on O; and the lowest mode of the waves that double the cell, at A, is 34 cm⁻¹, moving the atoms mostly perpendicular to c, with 66% of its kinetic energy on Co and 34% on O. Under 40 cm⁻¹ the fit can be off by tens of cm⁻¹, and can hide a weak instability. A mode can be low because its atoms are heavy, so these shares needn't show which atom is held most loosely.", "A separate calculation of its harmonic spectrum, by frozen waves, found no imaginary mode at its own wavevectors.", "The remaining notes are on the crystal's structure and ground state.", "Another structure of this formula, one from our own calculations in space group Pnnm, lies 86 meV per atom below the crystal.", "The magnetic order is undecided, since the states that were compared may fill their orbitals differently.", "In its magnetic order, a distortion strains the crystal by up to 0.9%, which is averaged out in the structure that is given."]}, "run_times": {"this_property": ["Drawing of randomly displaced supercells: 1 s on 4 vCPUs (AMD EPYC).", "r²SCAN+U+rVV10 single point, 94 runs (spin-polarised): from 8 s (18 atoms, 32 k-points) to 38 s (30 atoms, 45 k-points) on 16 vCPUs (AMD EPYC), summing to 29 min.", "r²SCAN+U+rVV10 single point, 2 runs (18 atoms, 24 k-points, spin-polarised): 26 to 59 s each on 4 vCPUs (AMD EPYC).", "PBEsol+U single point, 5 runs (6 atoms, spin-polarised): from 5 s (80 k-points, light settings) to 16 s (640 k-points) on 4 vCPUs (AMD EPYC), summing to 42 s.", "PBEsol+U search for the lowest filling of the orbitals, 2 runs (6 atoms, 48 k-points, spin-polarised, light settings): 3 to 16 s each on 4 vCPUs (AMD EPYC).", "PBEsol+U relaxation, 2 runs (6 atoms, 288 k-points, spin-polarised): 13 s (2 steps) and 32 s (12 steps) on 4 vCPUs (AMD EPYC).", "PBEsol+U relaxation (6 atoms, 648 k-points, spin-polarised, 2 steps): 10 s on 16 vCPUs (AMD EPYC).", "PBEsol+U single point with band energies (6 atoms, 648 k-points, bands at 490 k-points, spin-polarised): 10 s on 16 vCPUs (AMD EPYC).", "PBEsol+U single point with band energies, 2 runs (6 atoms, 648 k-points, spin-polarised): 13 s (bands at 30 k-points) and 16 s (bands at 52 k-points) on 4 vCPUs (AMD EPYC).", "PBEsol+U DFPT permittivity and Born charges with their ground state (6 atoms, 384 k-points, further k-points of its own for the field's response, spin-polarised): 30 s on 16 vCPUs (AMD EPYC).", "phono3py and FourPhonon, phonon Boltzmann transport with three-phonon scattering and randomly sampled four-phonon processes, after a fit of force constants to given forces (3 atoms, 5,733 three-phonon q-points): 6.2 min on 16 vCPUs (AMD EPYC).", "Together these used 9.9 vCPU-hours."]}}